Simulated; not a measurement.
{"formula": "As2O5", "space_group": "P2_12_12_1", "property": "point defect", "of": {"defect": "Si on As's site", "site": ["As", "4a", 0.1156, 0.0326, 0.284]}, "method": {"name": "HSE06 supercell at one k-point, with the atoms held where r²SCAN left them after a search in PBEsol, and corrected for its size", "program": "VASP 6.6.1, with our DFT code for the band gap and the permittivities, and pydefect 0.10.1 for the correction", "known_error": "Only two deep acceptors' levels were checked, which were 0.06 and 0.13 eV deeper than measured; it binds localised holes less deeply than our study in r²SCAN, by up to 2 eV in the widest gaps."}, "notes": ["Only the nearest neighbours are listed, so longer bonds may be left out.", "The remaining notes are on the crystal's structure and ground state.", "The gap in r²SCAN is typically 20 to 30% too narrow, by our tests."], "caution": "Some of these results are doubtful; see the notes after them.", "values": {"host_band_gap_eV": 3.77, "stable_charges": [0, -1], "further_charges_may_be_stable": true, "transition_levels": [{"charges": "0/-1", "above_valence_band_eV": 0.76, "below_conduction_band_eV": 3.01}]}, "structure": {"cell": {"a": 4.643, "b": 8.49, "c": 8.692}, "sites": [["As", "4a", 0.1156, 0.0326, 0.284], ["As", "4a", 0.1221, 0.6528, 0.902], ["O", "4a", 0.0492, 0.0049, 0.4748], ["O", "4a", 0.0965, 0.3161, 0.5408], ["O", "4a", 0.1392, 0.1088, 0.7538], ["O", "4a", 0.1755, 0.52, 0.3306], ["O", "4a", 0.2109, 0.2233, 0.2525]], "relaxed_in": "r²SCAN", "starting_structure": "a measured one from the Crystallography Open Database"}, "ground_state": {"method": "r²SCAN", "program": "our DFT code", "energy_above_hull_meV_per_atom": 0, "magnetic_order": "none"}, "notes_on_the_results": {"notes": ["Charges from +1 to −1 were calculated, in a supercell of 84 atoms whose images lie 9.7 Å apart. There, at one mean-value k-point, away from Γ, VASP relaxed 13 defect structures with PBEsol, and then, with r²SCAN, the best at each charge that the defect held. A relaxation stops, often at its first step in the second functional, once it is predicted to gain under 4 meV more in the first or 8 meV in the second, and that gain is counted. One that runs out of steps may have up to 50 meV left. The size correction (after Kumagai and Oba) uses a static permittivity of 7.9 to 10.5 by axis. Of two sites it is on the one that is lowest at a charge of −1, by 0.12 eV in PBEsol. Its other charges were started only there, and on another site its levels may differ.", "VASP then ran HSE06 on two of the defect's structures and on the perfect cell, with the atoms held. Those are the states that were stable in r²SCAN or might become so, and the hybrid hasn't tested any other charge. The valence-band top is the perfect cell's highest level, moved by r²SCAN's step from its k-point to the true top, and the gap of 3.8 eV is HSE06's by our DFT code.", "As the Fermi level rises through the gap, the defect's charge goes from 0 to −1. (0/−1) lies 0.76 eV above the valence-band top and 3.01 eV below the conduction-band bottom. No positive state was found to be stable in the gap (but no starting structure put a second hole into the first one's distortion).", "Counting from the valence-band top, the study from r²SCAN's energies, in the same gap, has (0/−1) at 1.28 eV. That study's energy at a charge of 0 isn't plain r²SCAN's, whose self-interaction tends to spread a carrier. The trapped hole's energy is taken from its orbital, as calculated in the same structure without that carrier.", "At a charge of −1, it has 4 O at 1.61 to 1.64 Å, where As had 4 O at 1.68 to 1.70 Å. At a charge of 0, with one unpaired electron and 64% of the atoms' spin on one O, it has 4 O at 1.59 to 1.69 Å, where As had 4 O at 1.68 to 1.70 Å.", "With self-interaction taken out, the study in r²SCAN traps a hole 1.28 eV from the valence-band top, at a charge of 0. Methods can differ by half an eV or more on such a carrier, even on one structure.", "HSE06 often makes so wide a gap too narrow, by a few tenths of an eV or, in the widest, by over 2 eV, so levels may lie further from one edge or both than is given, and one just inside the true gap may be missed."]}, "run_times": {"this_property": ["Our DFT code, r²SCAN single point (28 atoms, 45 k-points): 20 s on 4 vCPUs (Intel Xeon).", "Our DFT code, HSE06 single point (28 atoms, 45 k-points): 86 s on 16 vCPUs (AMD EPYC).", "Our DFT code, r²SCAN single point with band energies (28 atoms, 72 k-points, bands at 4 k-points): 37 s on 4 vCPUs (Intel Xeon).", "Our DFT code, r²SCAN DFPT Γ-point phonons, permittivity and Born charges with their ground state (28 atoms, 54 k-points, further k-points of its own for the field's response): 2.8 min on 16 vCPUs (AMD EPYC).", "pydefect, finite-size charge corrections, 21 runs: 2 to 4 s each on 4 vCPUs (AMD EPYC), summing to 57 s.", "Its runs, timed or not, include those on the perfect crystal, and the semilocal search for the defect's structures."]}}